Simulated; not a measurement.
{"material": "amorphous Si₉₂Ca₈ oxynitride with 28% N", "nominal_atomic_percent": {"Ca": 2.98, "N": 17.57, "O": 45.18, "Si": 34.27}, "how_its_cells_were_made": "The learned potential PET-MAD-S 1.6 cooled 6 melts of about 102 atoms (starting temperature 4000 to 4300 K) at 88 to 95 K/ps, with its pressure corrected to DFT's, to 45% of their starting temperature, and then to 300 K in a few ps. VASP, in r²SCAN+rVV10 without spin, then relaxed each glass's atoms and volume at 0 K. Springs kept the hot anions from pairing. So fast a quench leaves more disorder than a real glass has, and the composition may really crystallise or unmix.", "cell": "Number 6 of 6. One cell's values scatter about the glass's.", "atoms_in_the_cell": {"Ca": 3, "N": 18, "O": 46, "Si": 35}, "structure": {"method": "A learned potential's quench, last relaxed in r²SCAN+rVV10 by our DFT code.", "cubic_cell_side_angstrom": 11.115, "positions_angstrom": {"Ca": [[2.43, 10.04, 9.45], [6.75, 9.67, 10.45], [0.11, 3.4, 4.12]], "N": [[9.48, 10.96, 6.43], [0.26, 8.46, 3.38], [6.81, 7.92, 0.85], [5.78, 8.83, 3.33], [1.39, 3.75, 10.32], [7.17, 4.15, 5.87], [1.59, 5.49, 7.61], [10.06, 2.27, 10.9], [1.55, 8.4, 8.09], [2.81, 2.99, 7.92], [8.42, 11.09, 0.05], [0.59, 7.04, 5.75], [5.16, 2.3, 6.61], [4.44, 5.12, 6.97], [10.26, 6.23, 8.23], [0.28, 5.62, 3.16], [6.75, 4.35, 2.92], [9.31, 6.95, 1.92]], "O": [[9.1, 9.69, 2.31], [1.5, 9.58, 5.54], [4.6, 10.94, 2.17], [4.97, 1.95, 9.31], [8.91, 3.17, 4.52], [9.7, 1.17, 2.24], [6.48, 1.98, 4.27], [3.03, 0.62, 7.91], [2.22, 5.59, 1.07], [11.01, 10.55, 0.81], [6.78, 8.91, 5.79], [1.15, 11.07, 3.13], [1.33, 6.65, 10.17], [8.55, 8.11, 4.16], [4.17, 8.56, 1.2], [5.9, 3.65, 0.05], [7.37, 9.86, 8.11], [1.23, 1.7, 1.1], [2.32, 3.98, 5.53], [3.52, 6.76, 8.84], [2.4, 6.65, 3.63], [3.3, 7.59, 6.25], [7.56, 2.09, 9.69], [7.86, 2.7, 1.3], [4.92, 11.04, 4.85], [0.45, 1.65, 7.14], [3.07, 9.45, 3.61], [5.45, 7.87, 7.74], [10.78, 5.42, 0.42], [9.96, 3.85, 2.19], [6.34, 4.0, 8.49], [2.39, 10.44, 0.77], [6.46, 6.58, 4.52], [9.17, 2.63, 7.13], [4.56, 4.72, 4.28], [5.06, 6.36, 2.27], [9.75, 8.99, 8.54], [7.93, 7.35, 7.72], [1.18, 1.2, 9.6], [9.49, 0.6, 8.77], [2.34, 3.92, 3.03], [7.82, 5.31, 0.59], [10.28, 4.69, 5.99], [4.56, 10.38, 10.52], [8.72, 7.39, 10.27], [3.82, 2.17, 4.26]], "Si": [[10.23, 5.51, 1.9], [7.0, 4.07, 1.21], [1.72, 1.72, 8.15], [4.59, 10.05, 3.57], [9.45, 2.53, 1.37], [0.02, 5.88, 6.93], [4.24, 6.84, 7.38], [8.85, 1.26, 10.2], [1.17, 5.24, 10.94], [8.12, 6.95, 0.6], [6.94, 8.15, 4.39], [9.64, 8.33, 2.95], [5.8, 3.99, 6.95], [1.47, 9.66, 3.91], [5.7, 5.57, 3.51], [8.88, 3.81, 6.09], [1.17, 0.14, 1.5], [5.5, 7.89, 1.85], [6.2, 2.95, 9.72], [9.26, 7.4, 8.72], [5.12, 1.53, 5.04], [1.88, 6.85, 8.7], [6.87, 8.47, 7.32], [4.13, 1.9, 7.93], [9.48, 10.89, 1.31], [1.95, 5.47, 2.6], [0.71, 2.36, 10.76], [4.0, 10.14, 0.87], [0.8, 6.98, 4.09], [9.96, 1.21, 7.2], [3.33, 3.69, 4.29], [7.27, 3.38, 4.26], [2.79, 4.46, 7.08], [1.74, 8.22, 6.45], [9.02, 10.22, 7.83]]}}, "density": {"method": "The volume that VASP's r²SCAN+rVV10 gave after the learned potential's quench.", "known_error": "It was 4% from the measured density (root mean square) in 45 oxide glasses and dense films.", "g_per_cm3": 2.53}, "thermal_conductivity": {"method": "Calculated by the harmonic theory of Allen and Feldman, in r²SCAN+rVV10 without spin, by our plane-wave PAW DFT code. That relaxed the cell's atoms again at its volume, to 0.003 eV/Å, and found its force constants by perturbation theory, at 500 eV and Γ. They were interpolated to 4×4×4 wavevectors, with the long-ranged forces of the Born charges. A mode's diffusivity sums its couplings to the others by the heat flux, and we gave that sum's delta function a Gaussian's standard deviation of 1.6 meV, which is four spacings of the lower half of the modes. The modes have Bose–Einstein statistics, and the structure is frozen at every temperature. Anharmonicity, the long free paths of sound waves, any electrons' heat and a film's interfaces are left out.", "known_error": "It usually reads low, and it failed its check on films. For about 55 bulk oxide glasses at room temperature, it gave a median 0.8 of the measured value, and 0.65 to 1.1 for eight in ten. About a quarter of those were measured as diffusivities, which we multiplied by our own heat capacities. For 19 oxide and nitride films the median was 0.8 too, but that range was 0.5 to 1.6, and it predicted the changes between one laboratory's films no better than assuming none. In–Zn and In–Ga–Zn oxides read 0.45 to 0.75, and no oxide of Hf or Zr could be checked. Other temperatures are nearly unchecked, and the cold values can be much lower still, as Si₃N₄'s was at 100 K.", "at_300_k_w_per_m_k": 0.957, "along_x_y_and_z_at_300_k_w_per_m_k": [1.06, 0.875, 0.94], "by_temperature_w_per_m_k": {"100 K": 0.432, "150 K": 0.629, "200 K": 0.772, "250 K": 0.877, "300 K": 0.957, "400 K": 1.07, "500 K": 1.13, "600 K": 1.18}}, "dielectric_response": {"method": "Perturbation theory in r²SCAN+rVV10 by our DFT code, on a shifted 2×2×2 mesh, with the ions' part from the harmonic modes at Γ. One soft mode can dominate that part in a cell.", "known_error": "These weren't themselves checked against measurements. In 356 oxide cells both constants were a median 2% above those of a method in VASP, whose static constant erred by about 25% against measured oxides. That one was 1.6 to 1.8 times too high for five of nine films with much La or Zr, and only 0.4 to 0.6 of the four highest measured constants, those of Nb₂O₅, SrTa₂O₆, LaLuO₃ and a bismuth borate.", "electronic_dielectric_constant": 2.67, "static_dielectric_constant": 5.55, "mean_born_charges_e": {"Ca": 2.4, "N": -2.04, "O": -1.74, "Si": 3.13}}, "run_times": ["r²SCAN+rVV10 relaxation, perturbation theory with a field and Allen–Feldman sums in our DFT code (102 atoms): 368 s on 16 vCPUs (AMD EPYC)."]}